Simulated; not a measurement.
{"formula": "Cd2(HF2)(PF6)F2", "space_group": "P-1", "property": "refractive index and optical absorption", "method": {"name": "r²SCAN by independent particles, moved to HSE06's gap, without excitons, local fields, phonons or spin–orbit coupling", "program": "dft", "known_error": "In our tests on 54 crystals with direct gaps over 1.2 eV, it missed the refractive index measured below the gap by 3% on average, while Abbe numbers were about a quarter too high, and absorption near the edge was often only half the measured."}, "notes": ["The onsets rest on HSE06's gap, which is too narrow in such halides, and leave out excitons, which lower a real edge and so take back part of that error. In our tests on five, that gap lay from 1.5 eV under the measured edge of absorption to 0.3 above it.", "The remaining notes are on the crystal's structure and ground state.", "The gap of a halide in r²SCAN is typically 25 to 35% too narrow, by our tests."], "structure": {"cell": {"a": 4.331, "b": 5.063, "c": 7.51, "alpha": 83.59, "beta": 86.14, "gamma": 71.07}, "sites": [["Cd", "2i", 0.3424, 0.3655, 0.349], ["P", "1a", 0, 0, 0], ["H", "1b", 0, 0, 0.5], ["F", "2i", 0.1679, 0.2094, 0.0669], ["F", "2i", 0.2139, 0.502, 0.6284], ["F", "2i", 0.2531, 0.9566, 0.435], ["F", "2i", 0.2357, 0.9649, 0.8221], ["F", "2i", 0.2665, 0.7328, 0.1044]], "relaxed_in": "r²SCAN", "starting_structure": "a calculated one from the Open Quantum Materials Database"}, "values": {"refractive_index_at_long_wavelengths": 1.5, "electronic_permittivity": 2.24, "refractive_index_at_589_nm": 1.5, "refractive_index_at_589_nm_by_polarisation": {"at 39° from b": 1.49, "at 30° from c": 1.5, "at 17° from a": 1.53}, "birefringence_at_long_wavelengths": 0.036, "birefringence_at_589_nm": 0.038, "abbe_number": 89, "onset_of_direct_absorption_at_1_per_μm_eV": 6.4, "onset_above_band_gap_eV": 0.09, "onset_of_direct_absorption_at_10_per_μm_eV": 7.42, "direct_absorption_at_589_nm_per_μm": 0, "efficiency_of_an_ideal_solar_cell_0.5_μm_thick_by_direct_absorption_percent": 0.0}, "ground_state": {"method": "r²SCAN", "program": "dft", "energy_above_hull_meV_per_atom": 22, "magnetic_order": "none"}, "notes_on_the_results": {"notes": ["Every transition is moved up by 1.48 eV, which makes the least direct gap 6.33 eV, as in HSE06. That is also its band gap, to within 0.02 eV.", "The transition across r²SCAN's least direct gap, at Γ, is weak: its Kane energy 2|p|²/m is 0.92 eV, as a mean over polarisations. The first transition at that point whose mean Kane energy is 1 eV or more lies 0.85 eV higher.", "Some polarisation reaches 1 per μm at 6.34 eV, and at 7.08 eV all of them do, a spread of 0.75 eV. The first polarisation lies at 33° from b and the last at 13° from c, 90° apart.", "Up to 13 eV, the mean ε₂, smoothed by 0.1 eV, has peaks of 0.74 at 9.9 eV and 0.78 at 11.5 eV."]}, "run_times": {"this_property": ["HSE06 single point with band energies (14 atoms, 40 k-points, bands at 6 k-points): 21 s on 16 vCPUs (Intel Xeon).", "r²SCAN single point with independent-particle optics (14 atoms, 120 k-points, 60-point k-mesh for the optics, 95 bands, k·p interpolation between the k-points): 81 s on 4 vCPUs (Intel Xeon).", "r²SCAN single point with independent-particle optics (14 atoms, 120 k-points, 1 k-point for the optics, 25 empty bands): 40 s on 4 vCPUs (Intel Xeon).", "Together these used 14 vCPU-minutes."]}}